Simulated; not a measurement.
{"formula": "Mg7Ir2Au2", "space_group": "P-1", "property": "Mössbauer parameters", "of": {"nucleus": "197Au"}, "method": {"name": "r²SCAN", "program": "dft", "known_error": "Those of linear gold(I) were 11 to 38% too small, and those of square-planar gold(III) up to 1.9 mm/s off, most of all where the measured one is near zero."}, "notes": ["Spin–orbit coupling is left out, which can move the gradients at and beside Ir and Au. In our tests it moved some heavy elements' by next to nothing, and Bi's in Bi₂Se₃ by over half.", "The line was fitted to shifts from −1.47 to +2.45 mm/s, so one outside that range may be further off."], "structure": {"cell": {"a": 5.255, "b": 6.282, "c": 6.804, "alpha": 92.54, "beta": 108.94, "gamma": 107.41}, "sites": [["Mg", "1a", 0, 0, 0], ["Mg", "2i", 0.1544, 0.6977, 0.3885], ["Mg", "2i", 0.417, 0.0223, 0.7816], ["Mg", "2i", 0.4822, 0.4644, 0.2072], ["Ir", "2i", 0.1371, 0.6488, 0.9222], ["Au", "2i", 0.2063, 0.1837, 0.4226]], "relaxed_in": "r²SCAN", "starting_structure": "a calculated one from the Alexandria database"}, "values": {"sites": {"Au": {"isomer_shift_mm_per_s": null, "quadrupole_splitting_mm_per_s": -2.48, "Vzz_1e21_V_per_m2": -22.7, "asymmetry": 0.4, "Vzz_axis": "towards a neighbouring Ir"}}}, "ground_state": {"method": "r²SCAN", "program": "dft", "energy_above_hull_meV_per_atom": 62, "magnetic_order": "none"}, "notes_on_the_results": {"notes": ["The parameters are for atoms at rest. Velocities are for the γ ray of 77.3 keV. The splitting has the sign of eQVzz, for the ground level's tabulated quadrupole moment Q of +547 mb (Stone, IAEA, INDC(NDS)-0833, 2021).", "At Au the isomer shift comes out as +4.84 mm/s.", "By Löwdin's projections in the DFT code, Au's d orbitals hold 9.82 electrons, and dxy + dx²−y² − (dxz + dyz)/2 − dz² is +0.02, with z along the axis of Vzz. These counts move charge from anions to cations, so they compare only between sites with like neighbours, and to about 0.03 electron. A positive imbalance makes Vzz more positive, but uneven p orbitals, which aren't counted, often outweigh it.", "The isomer shift is against a source in Pt, from the density at the nucleus by a straight line that is fitted to the measured shifts of 12 sites. It misses those by nearly a fifth of their range, so the shift isn't given as a value."]}, "run_times": {"this_property": ["r²SCAN single point with electric field gradients (11 atoms, 960 k-points): 97 s on 16 vCPUs (Intel Xeon).", "r²SCAN single point with electric field gradients on a coarser k-mesh as a check (11 atoms, 480 k-points): 2.4 min on 4 vCPUs (Intel Xeon).", "r²SCAN single point (11 atoms, 480 k-points): 30 s on 16 vCPUs (AMD EPYC).", "Together these used 44 vCPU-minutes."]}}